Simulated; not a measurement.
{"formula": "LiCuPdCl6", "space_group": "P4_2nm", "property": "magnetic ground state among collinear orders", "method": {"name": "r²SCAN", "program": "dft", "known_error": "On insulators without a U in our tests, it told rightly whether a magnet has a net moment or is an antiferromagnet in 124 of 135, missed measured ordered moments by 0.4 μB on average, and gave an order to 9 of 22 that really have none. Its competing phases and elements may have used any of our builds. Put on one zero, their energies agreed within 0.13 meV per atom in nine of ten, but about one magnetic run in fifty ended in another state."}, "notes": ["The moments are spins alone, and a site's is that within a sphere whose radius is about 0.4 of its atom's shortest bond.", "A label such as Cl1 counts that element's sites, in the structure's order.", "r²SCAN binds monovalent Cu in halides too weakly against divalent Cu and the metal, by 0.3 to 0.5 eV for each Cu atom in our tests against measurement. So it makes the real CuCl, CuBr and CuI unstable, and halides with less Cu too stable."], "caution": "Some of these results are doubtful; see the notes after them.", "values": {"magnetic_order": "antiferromagnetic", "kind_of_order_is_decided_in_this_method": true, "net_moment_μB_per_formula_unit": 0.0, "site_moments_μB": {"Cu": [0.47, -0.47], "Pd": [0.42, -0.42], "Cl1": [0.06, -0.06]}, "list_of_orders": [{"order": "the ground state's order (spins opposed in none of the Cu–Pd pairs at 3.55 Å, half at 4.58 Å, all of the Cu–Cu pairs at 6.01 Å and all of the Cu–Pd pairs at 6.94 Å)", "energy_meV_per_magnetic_atom": -2.4}, {"order": "spins opposed in none of the Cu–Pd pairs at 3.55 Å, all at 4.58 Å, none of the Cu–Cu pairs at 6.01 Å and none of the Cu–Pd pairs at 6.94 Å", "energy_meV_per_magnetic_atom": -1.7}, {"order": "spins opposed in all of the Cu–Pd pairs at 3.55 Å, half at 4.58 Å, all of the Cu–Cu pairs at 6.01 Å and none of the Cu–Pd pairs at 6.94 Å", "energy_meV_per_magnetic_atom": -1.0}, {"order": "Cu opposed to Pd (spins opposed in all of the Cu–Pd pairs at 3.55 Å, all at 4.58 Å, none of the Cu–Cu pairs at 6.01 Å and all of the Cu–Pd pairs at 6.94 Å)", "energy_meV_per_magnetic_atom": 0}]}, "structure": {"cell": {"a": 6.015, "c": 10.486}, "sites": [["Li", "2a", 0, 0, 0], ["Cu", "2a", 0, 0, 0.3268], ["Pd", "2a", 0, 0, 0.6653], ["Cl", "4c", 0.1811, 0.1811, 0.4957], ["Cl", "4c", 0.1869, 0.1869, 0.8265], ["Cl", "4c", 0.1925, 0.1925, 0.1746]], "relaxed_in": "r²SCAN", "starting_structure": "a calculated one from the Alexandria database"}, "ground_state": {"method": "r²SCAN", "program": "dft", "energy_above_hull_meV_per_atom": 49}, "notes_on_the_results": {"notes": ["By their coarse meshes of k-points, the list's energies can be several meV off.", "Spins are parallel out to 3.55 Å, and opposed in half of the Cu–Pd pairs at 4.58 Å and in all of the Cu–Cu pairs at 6.01 Å.", "This is the lowest state found from 15 collinear starts. The list's distances and energies, per Cu or Pd atom, are from rougher runs with fewer k-points, on the structure relaxed from parallel spins. With the full k-points, and relaxed only where that promised a gain, this state lies 2.5 meV per Cu or Pd atom below the state that parallel spins led to. Relaxing this order promised next to no gain, so its structure is the one to which the parallel start relaxed. Some spins of a parallel start turned over by themselves, so there is no relaxed parallel state to compare with. The list leaves out further states, from +34 up.", "Without a U, the gap in r²SCAN of a compound with moments on an open d shell can be several times too narrow."]}}